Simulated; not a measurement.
{"formula": "Y2CuGa", "space_group": "P4/mmm", "property": "Bader charges", "method": {"name": "r²SCAN, with Bader's analysis of the density", "program": "our DFT code", "known_error": "In our tests on over 100 crystals, our DFT code's and VASP's mean charges of an element differed by 0.01 e in the median, and by about 0.3 e at most, in perchlorates, where our DFT code's match a calculation with all the electrons."}, "notes": ["A Bader charge is not an oxidation state: in a salt it's usually smaller, and in an alloy it also counts how the atoms share the space.", "Our own script averages the atoms' charges, and gives any maximum of the density on a bond between two like atoms of a non-metal or metalloid to those atoms.", "Electrons between the atoms, as in an electride, count as an atom's unless the density has a maximum there."], "structure": {"cell": {"a": 3.491, "c": 7.175}, "sites": [["Y", "2g", 0, 0, 0.2406], ["Cu", "1c", 0.5, 0.5, 0], ["Ga", "1d", 0.5, 0.5, 0.5]], "relaxed_in": "r²SCAN", "starting_structure": "a calculated one from the Alexandria database"}, "values": {"mean_charges_e": {"Y": 1.51, "Cu": -1.48, "Ga": -1.54}, "mean_basin_volumes_Å3": {"Y": 16.9, "Cu": 25.0, "Ga": 28.7}}, "ground_state": {"method": "r²SCAN", "program": "our DFT code", "energy_above_hull_meV_per_atom": 60, "magnetic_order": "none"}, "notes_on_the_results": {"notes": ["The remaining notes are on the crystal's structure and ground state.", "Another structure of this formula, one built by analogy with a form of Pm₂CuGa, in space group Fm-3m, lies 17 meV per atom below the crystal."]}, "run_times": {"this_property": ["Our DFT code, r²SCAN single point with Bader charges (4 atoms, 2,352 k-points): 29 s on 4 vCPUs (Intel Xeon)."]}}